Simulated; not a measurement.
{"formula": "Ca4Nb2O9", "space_group": "P2_1/c", "property": "point defect", "of": {"defect": "Li on Ca's site", "site": ["Ca", "4e", 0.3776, 0.0165, 0.0738]}, "method": {"name": "HSE06 supercell at one k-point, with the atoms held where r²SCAN left them after a search in PBEsol, and corrected for its size", "program": "VASP 6.6.1, with our DFT code for the band gap and the permittivities, and pydefect 0.10.1 for the correction", "known_error": "Only two deep acceptors' levels were checked, which were 0.06 and 0.13 eV deeper than measured; it binds localised holes less deeply than our study in r²SCAN, by up to 2 eV in the widest gaps."}, "notes": ["This Li has no valence electron left to give once the defect's charge is −1, so at +1 the further holes are on the host's atoms, some of which may have formed a new bond. Only the nearest neighbours are listed, so longer bonds may be left out.", "In such a compound of Nb, HSE06's gap may be too wide as well as too narrow, and the levels' depths err with it.", "The remaining notes are on the crystal's structure and ground state.", "In a wide-gap oxide of Ti, V, Nb, Ta, Mo or W, the gap in r²SCAN is typically 0 to 15% below the measured edge of absorption, by our tests."], "caution": "Some of these results are doubtful; see the notes after them.", "values": {"host_band_gap_eV": 4.95, "stable_charges": null, "transition_levels": [{"charges": "+2/+1", "above_valence_band_eV": null, "below_conduction_band_eV": null}, {"charges": "+1/-1", "above_valence_band_eV": null, "below_conduction_band_eV": null}]}, "structure": {"cell": {"a": 9.82, "b": 5.522, "c": 17.049, "beta": 123.98}, "sites": [["Ca", "2a", 0, 0, 0], ["Ca", "2d", 0.5, 0, 0.5], ["Ca", "4e", 0.0449, 0.0204, 0.3917], ["Ca", "4e", 0.2865, 0.5022, 0.7705], ["Ca", "4e", 0.3776, 0.0165, 0.0738], ["Nb", "4e", 0.1768, 0.5103, 0.3371], ["Nb", "4e", 0.3301, 0.5082, 0.1621], ["O", "4e", 0.0474, 0.7005, 0.7502], ["O", "4e", 0.1244, 0.616, 0.4246], ["O", "4e", 0.1714, 0.1699, 0.5515], ["O", "4e", 0.1995, 0.7019, 0.6291], ["O", "4e", 0.2232, 0.0926, 0.7342], ["O", "4e", 0.2636, 0.2096, 0.4026], ["O", "4e", 0.3798, 0.6778, 0.3989], ["O", "4e", 0.4435, 0.6183, 0.1066], ["O", "4e", 0.479, 0.2133, 0.2175]], "relaxed_in": "r²SCAN", "starting_structure": "a calculated one from the Materials Project"}, "ground_state": {"method": "r²SCAN", "program": "our DFT code", "energy_above_hull_meV_per_atom": 0, "magnetic_order": "none"}, "notes_on_the_results": {"notes": ["Charges from +3 to −1 were calculated, in a supercell of 120 atoms whose images lie 11.0 Å apart. There, at one mean-value k-point, away from Γ, VASP relaxed 14 defect structures with PBEsol, and then, with r²SCAN, the best at each charge that the defect held. A relaxation stops, often at its first step in the second functional, once it is predicted to gain under 4 meV more in the first or 8 meV in the second, and that gain is counted. One that runs out of steps may have up to 50 meV left. The size correction (after Kumagai and Oba) uses a static permittivity of 21 to 51 by axis. Of three sites it is on the one that is lowest at a charge of −1, by 0.22 and 0.64 eV in PBEsol. Its other charges were started only there, and on another site its levels may differ. Of the five sites that Ca has, only three were calculated.", "VASP then ran HSE06 on five of the defect's structures and on the perfect cell, with the atoms held. Those are the states that were stable in r²SCAN or might become so, and the hybrid hasn't tested any other charge. The valence-band top is the perfect cell's highest level, moved by r²SCAN's step from its k-point to the true top, and the gap of 4.9 eV is HSE06's by our DFT code.", "The study in r²SCAN has these doubts. The closed shell at a charge of +1 came out unstable beside a stable open one, from whose structure it wasn't started. So a lower form or spin of it may have been missed, and its energy and levels aren't settled. A hole traps itself beside it by 1.16 eV, and in the perfect crystal by 1.05 eV, so the defect hardly binds it, and the energy and levels at a charge of 0 aren't counted. The hybrid ran only on its structures, so a level beside a charge of +1 and 0 isn't settled here either.", "As the Fermi level rises through the gap, the defect's charge seems to go from +2 to +1, then −1. (+2/+1) isn't settled, and came out 0.55 eV above the valence-band top and 4.39 eV below the conduction-band bottom. (+1/−1) isn't settled, and came out 1.02 eV above the valence-band top and 3.92 eV below the conduction-band bottom. It takes more than one electron at once (negative U), and there the charge 0 lies 0.12 eV higher.", "Counting from the valence-band top, the study from r²SCAN's energies, in the same gap, has (+2/0) unsettled at 0.71 eV; (0/−1) at 1.16 eV. That study's energy at a charge of 0 isn't plain r²SCAN's, whose self-interaction tends to spread a carrier. The trapped hole's energy is taken from its orbital, as calculated in the same structure without that carrier. Not all of that study's levels are settled.", "At a charge of −1, it has 3 O at 1.91 to 1.96 Å, where Ca had 6 O at 2.27 to 2.69 Å (of which 3 O are now 3.28 to 3.58 Å away), and lies 1.0 Å off the site. At a charge of +1, it has 4 O at 1.89 to 2.33 Å, where Ca had 6 O at 2.27 to 2.69 Å (of which 2 O are now 3.08 to 3.52 Å away), and lies 0.7 Å off the site, and 2 O atoms have moved 0.8 Å towards the defect's site. At a charge of +2, with one unpaired electron and 73% of the atoms' spin on two O, it has 4 O at 1.86 to 2.09 Å, where Ca had 6 O at 2.27 to 2.69 Å (of which 2 O are now 3.13 to 3.51 Å away), and lies 0.8 Å off the site, and one O atom has moved 1.3 Å towards the defect's site.", "At a charge of +2, HSE06 leaves a force of 2.3 eV/Å, net of any in the perfect cell, on an atom, so that state might gain up to some tenths of an eV by relaxing. With self-interaction taken out, the study in r²SCAN traps a hole 1.16 eV from the valence-band top, at a charge of 0. Methods can differ by half an eV or more on such a carrier, even on one structure."]}, "run_times": {"this_property": ["Our DFT code, r²SCAN single point (60 atoms, 16 k-points): 16 s on 16 vCPUs (AMD EPYC).", "Our DFT code, HSE06 single point with band energies (60 atoms, 8 k-points, bands at 4 k-points): 5.8 min on 32 vCPUs (AMD EPYC).", "Our DFT code, r²SCAN single point with band energies (60 atoms, 30 k-points, bands at 4 k-points): 19 s on 16 vCPUs (AMD EPYC).", "Our DFT code, r²SCAN DFPT Γ-point phonons, permittivity and Born charges with their ground state (60 atoms, 16 k-points, further k-points of its own for the field's response): 6.7 min on 16 vCPUs (AMD EPYC).", "pydefect, finite-size charge corrections, 28 runs: 2 to 5 s each on 4 vCPUs, summing to 91 s.", "Its runs, timed or not, include those on the perfect crystal, and the semilocal search for the defect's structures."]}}